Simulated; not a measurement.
{"formula": "Tl2HgPu3O12", "space_group": "P-1", "property": "electric field gradients and quadrupole couplings", "method": {"name": "r²SCAN+U (U = 1 eV on Pu)", "program": "dft", "known_error": "These runs use the DFT code's usual PAW data, as the ground state did."}, "notes": ["The gradients are for atoms at rest. Vzz is the tensor's principal value of largest size. A coupling is the size of eQVzz/h, for the isotope's tabulated quadrupole moment Q (Stone, IAEA, INDC(NDS)-0833, 2021). A site's number counts its element's sites in the structure's order.", "Spin–orbit coupling is left out, which can move the gradients at and beside Tl, Hg and Pu. In our tests it moved some heavy elements' by next to nothing, and Bi's in Bi₂Se₃ by over half.", "We haven't compared a gradient at Tl and Hg with measurement, so the known error doesn't cover it.", "The gradients are those of the magnetic state, whose order, uneven filling of the orbitals or slight distortion can give a site a gradient or an asymmetry that the structure's symmetry forbids. Where it makes a site's atoms differ, the largest is given. An NQR line leaves out the hyperfine field of that order, which would split it.", "The remaining notes are on the crystal's structure and ground state.", "With spin–orbit coupling a gap in r²SCAN+U is usually too narrow, so it needn't be nearer the real one than the gap without.", "r²SCAN+U can choose the wrong magnetic order, or give one to a crystal that really has none.", "With a U, an order of the f orbitals can distort a crystal far more than it really does."], "caution": "Some of these results are doubtful; see the notes after them.", "values": {"sites": {"Tl": {"Vzz_1e21_V_per_m2": 13.0, "asymmetry": 0.7}, "Hg": {"Vzz_1e21_V_per_m2": -58.0, "asymmetry": 0.26, "Vzz_axis": "towards a neighbouring O", "isotope": "201Hg", "quadrupole_coupling_size_MHz": 542, "highest_NQR_line_MHz": 274}, "Pu1": {"Vzz_1e21_V_per_m2": null}, "Pu2": {"Vzz_1e21_V_per_m2": null}, "Pu3": {"Vzz_1e21_V_per_m2": null}, "O1": {"Vzz_1e21_V_per_m2": 4.45, "asymmetry": 0.28, "isotope": "17O", "quadrupole_coupling_size_MHz": 2.75, "highest_NQR_line_MHz": 0.813}, "O2": {"Vzz_1e21_V_per_m2": 3.5, "asymmetry": 0.24, "isotope": "17O", "quadrupole_coupling_size_MHz": 2.16, "highest_NQR_line_MHz": 0.642}, "O3": {"Vzz_1e21_V_per_m2": -4.76, "asymmetry": 0.8, "isotope": "17O", "quadrupole_coupling_size_MHz": 2.95, "highest_NQR_line_MHz": 0.806}, "O4": {"Vzz_1e21_V_per_m2": 8.99, "asymmetry": 0.78, "isotope": "17O", "quadrupole_coupling_size_MHz": 5.56, "highest_NQR_line_MHz": 1.53}, "O5": {"Vzz_1e21_V_per_m2": 6.21, "asymmetry": 0.31, "isotope": "17O", "quadrupole_coupling_size_MHz": 3.84, "highest_NQR_line_MHz": 1.13}, "O6": {"Vzz_1e21_V_per_m2": 5.41, "asymmetry": 0.43, "isotope": "17O", "quadrupole_coupling_size_MHz": 3.35, "highest_NQR_line_MHz": 0.971}}}, "structure": {"cell": {"a": 7.277, "b": 7.463, "c": 7.629, "alpha": 63.1, "beta": 64.7, "gamma": 65.73}, "sites": [["Tl", "2i", 0.4663, 0.3389, 0.2901], ["Hg", "1a", 0, 0, 0], ["Pu", "1b", 0, 0, 0.5], ["Pu", "1c", 0, 0.5, 0], ["Pu", "1d", 0.5, 0, 0], ["O", "2i", 0.0246, 0.5806, 0.1736], ["O", "2i", 0.0994, 0.165, 0.5222], ["O", "2i", 0.1149, 0.738, 0.7604], ["O", "2i", 0.3148, 0.9597, 0.8798], ["O", "2i", 0.32, 0.9025, 0.2731], ["O", "2i", 0.3313, 0.2957, 0.9791]], "relaxed_in": "r²SCAN+U (U = 1 eV on Pu)", "starting_structure": "a calculated one from the Alexandria database"}, "ground_state": {"method": "r²SCAN+U", "program": "dft", "energy_above_hull_meV_per_atom": 196, "magnetic_order": "ferrimagnetic", "kind_of_order_is_decided_in_this_method": false}, "notes_on_the_results": {"notes": ["In 10²¹ V/m², Vzz comes out as +140 (asymmetry 0.14) at Pu1, +133 (asymmetry 0.05) at Pu2 and +49.1 (asymmetry 0.62) at Pu3. That isn't given as a value, since the f shell may be partly filled, and this calculation can't be relied on for which of its orbitals are filled.", "Where the asymmetry is near 1, Vzz's sign and axis say little.", "The remaining notes are on the crystal's structure and ground state.", "The crystal's relaxation began in space group R-3m with 18 atoms in the primitive cell, and didn't keep that symmetry.", "The ground state's moments on plutonium are the spins alone, without the orbital moments that spin–orbit coupling brings. The real moments on plutonium, and their order, may be quite different, or they may vanish.", "The magnetic order is undecided, since the lowest states are too close to rank with confidence.", "The electrons with a U may settle in several states, and this is the lowest that a search found in this cell."]}, "run_times": {"this_property": ["r²SCAN+U single point with electric field gradients (18 atoms, 144 k-points, spin-polarised): 1.7 min on 16 vCPUs (Intel Xeon)."]}}